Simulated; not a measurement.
{"formula": "Mn5GaSe8", "space_group": "F-43m", "property": "lattice thermal conductivity", "of": {"temperature_K": 300}, "method": {"name": "the phonons' Boltzmann equation with three-phonon, four-phonon and isotope scattering but none by electrons or spins, and wave-like tunnelling between branches, on forces from r²SCAN", "program": "The DFT code, phono3py 4.13 and FourPhonon 1.3, with our own scripts for the force constants", "known_error": "In our test on six metals, against the lattice's part in published calculations that have the electrons' scattering, three came within 15% and three were about 2 to 4 times too high, and four carbides and nitrides that we checked for their high values were 4 to 9 times too high."}, "notes": ["The crystal is taken as perfectly ordered, and any mixing of its elements on one kind of site, as in a solid solution, would usually lower the conductivity, and greatly if their masses differ widely.", "The conductivity is a mean over directions, for the perfect lattice as it is at 0 K, whether or not that survives to this temperature.", "The force constants were fitted to the forces in 56 randomly displaced supercells, without the long-range forces of Born charges, which need a gap.", "The forces are those of the ferrimagnetic state that was calculated, at 0 K. Heat that the spins carry is left out, and so is their scattering of phonons. That scattering would lower the lattice's part, above all where the spins are disordered.", "In r²SCAN the crystal has no gap, or one of under 0.1 eV. Heat that electrons carry, which is most of a good metal's, is left out, and so is their scattering of phonons. In our test, InAs, InSb and black phosphorus, whose calculated gaps are under 0.1 eV, came within 13% of their measured conductivities. Cu, TiC and θ-TaN came within 15% of the lattice's part in published calculations that have that scattering, but W was 4 times as high. Al was about 2 to 3.5 times as high as published even without it. TiN, HfN, TaC and NbC, which were checked for their high values, were 4 to 9 times as high as published lattice parts.", "The strongest bonds set the cubic forces' share, which says little of a loosely held atom.", "The carriers' medians are weighted by the heat that each mode carries, and that of the free path needn't be the product of the other two. These medians follow whichever modes still carry the heat, so more scattering can raise them.", "Branches are counted from the lowest at each wavevector.", "The phonons' mesh has 729 wavevectors, and a listed mode's share of the heat is that of all its equivalent wavevectors together. The modes nearest Γ also stand for the longer waves that the mesh misses, so their shares, and those of the lowest frequencies, depend on the mesh.", "Tunnelling between branches is in the conductivity, and is left out of the shares of the heat and of the medians.", "An element's sites are numbered in the order in which the structure lists them.", "The heat capacity and the diffusivity too are the vibrations' alone.", "The supercells' electrons are smeared by 0.2 eV, which weakens any anomaly that comes from the Fermi surface.", "Wavevectors q are in the reciprocal axes of the conventional cell.", "The remaining notes are on the crystal's structure and ground state.", "Without a U, r²SCAN can turn an insulating sulfide or selenide with moments into a metal, as r²SCAN did GaV₄S₈ in our tests, though most such metals had no gap in HSE06 either.", "r²SCAN can give a metal moments that are too large, or that the real one lacks, and can choose the wrong order.", "r²SCAN's large moments on Mn made several metals' volumes over 5% too large in our tests."], "caution": "Some of these results are doubtful; see the notes after them.", "structure": {"cell": {"a": 10.745}, "sites": [["Mn", "4a", 0, 0, 0], ["Mn", "16e", 0.6279, 0.6279, 0.6279], ["Ga", "4c", 0.25, 0.25, 0.25], ["Se", "16e", 0.3824, 0.3824, 0.3824], ["Se", "16e", 0.8667, 0.8667, 0.8667]], "relaxed_in": "r²SCAN", "starting_structure": "a calculated one from the Alexandria database"}, "values": {"conductivity_W_per_m_K": 3.6, "isotopically_pure_conductivity_W_per_m_K": 3.6, "conductivity_in_100_nm_grains_W_per_m_K": 2.2, "frequency_below_which_heat_is_carried_in_100_nm_grains_cm-1": {"50%": 47, "90%": 108}, "percent_of_heat_by_the_lowest_three_branches_in_100_nm_grains": 63, "lattice_thermal_diffusivity_mm2_per_s": 2.0, "isochoric_heat_capacity_MJ_per_m3_K": 1.78, "heat_carriers": {"median_free_path_nm": 53, "median_speed_km_per_s": 2.1, "median_lifetime_ps": 19, "percent_of_heat_capacity_that_carries_half_the_heat": 0.62}, "frequency_below_which_heat_is_carried_cm-1": {"50%": 39, "90%": 93}, "percent_of_heat_by_frequency_cm-1": {"0 to 20": 15, "20 to 40": 35, "40 to 60": 25, "60 to 80": 8, "80 to 100": 9, "100 to 120": 3, "over 120": 4}, "percent_of_heat_by_branch": {"1": 19, "2": 30, "3": 27, "4": 2, "5": 1, "6": 3, "7 to 42": 17}, "modes_that_carry_the_most_heat": [{"branch": 3, "at": "q = (1/9, 1/9, 1/9)", "equivalent_wavevectors": 8, "frequency_cm-1": 26, "speed_km_per_s": 4.4, "lifetime_ps": 76, "percent_of_heat": 11.4}, {"branch": 3, "at": "q = (1/3, 1/9, 1/9)", "equivalent_wavevectors": 24, "frequency_cm-1": 46, "speed_km_per_s": 3.8, "lifetime_ps": 19, "percent_of_heat": 4.7}, {"branch": 2, "at": "q = (2/9, 0, 0)", "equivalent_wavevectors": 6, "frequency_cm-1": 16, "speed_km_per_s": 2.3, "lifetime_ps": 160, "percent_of_heat": 4.6}, {"branch": 1, "at": "q = (2/9, 0, 0)", "equivalent_wavevectors": 6, "frequency_cm-1": 16, "speed_km_per_s": 2.3, "lifetime_ps": 160, "percent_of_heat": 4.6}, {"branch": 2, "at": "q = (2/9, 2/9, 0)", "equivalent_wavevectors": 12, "frequency_cm-1": 23, "speed_km_per_s": 2.4, "lifetime_ps": 79, "percent_of_heat": 4.0}, {"branch": 3, "at": "q = (2/9, 2/9, 0)", "equivalent_wavevectors": 12, "frequency_cm-1": 41, "speed_km_per_s": 3.9, "lifetime_ps": 25, "percent_of_heat": 3.5}, {"branch": 2, "at": "q = (1/3, 1/9, 1/9)", "equivalent_wavevectors": 24, "frequency_cm-1": 25, "speed_km_per_s": 2.1, "lifetime_ps": 38, "percent_of_heat": 2.8}, {"branch": 2, "at": "q = (1/9, 1/9, 1/9)", "equivalent_wavevectors": 8, "frequency_cm-1": 11, "speed_km_per_s": 1.8, "lifetime_ps": 110, "percent_of_heat": 2.7}], "heat_capacity_weighted_anharmonic_linewidth_percent_of_frequency": 2.1, "cubic_forces_at_classical_thermal_displacements_percent_of_harmonic": 23, "four_phonon_percent_of_heat_carrying_phonons_scattering": 7, "tunnelling_percent_of_conductivity": 6}, "ground_state": {"method": "r²SCAN", "program": "dft", "energy_above_hull_meV_per_atom": 32, "magnetic_order": "ferrimagnetic"}, "notes_on_the_results": {"notes": ["Its phonons live so long that scattering by electrons, which is left out, may well dominate. So the conductivity may be several times too high, and fall too fast with temperature.", "The conductivity would be 7% higher without four-phonon scattering, and unchanged in the relaxation-time approximation.", "Our own correction for the longest sound waves, which phono3py's mesh samples poorly, gives 13% of the conductivity.", "The grains' walls are taken to scatter every phonon. The conductivity in grains includes 0.21 W/(m K) of tunnelling, which was calculated again with the walls' scattering added to the modes' widths.", "Tunnelling isn't calculated again for the mean values without four-phonon scattering and with one isotope of each element, but is held at 0.23 W/(m K).", "By the fitted force constants, the lowest optical mode at Γ is 69 cm⁻¹, with 63% of its kinetic energy on Se (51% on Se2 and 12% on Se1) and 37% on Mn (37% on Mn2); and the lowest mode of the waves that double the cell, at L, is 39 cm⁻¹, moving the atoms mostly across the wavevector, with 65% of its kinetic energy on Se (43% on Se2 and 22% on Se1) and 33% on Mn (27% on Mn2). Under 40 cm⁻¹ the fit can be off by tens of cm⁻¹, and can hide a weak instability. A mode can be low because its atoms are heavy, so these shares needn't show which atom is held most loosely.", "A separate calculation of its harmonic spectrum, by frozen waves, found no imaginary mode at its own wavevectors.", "The remaining notes are on the crystal's structure and ground state.", "The Mn ions lie on a symmetry axis and, by a rough count from the net moment, may have their d level partly filled, and no run started from a Jahn–Teller distortion that alternates from ion to ion. So r²SCAN could have missed a gap that needs such a distortion, or an order of the orbitals or charges."]}, "run_times": {"this_property": ["Drawing of randomly displaced supercells: 1 s on 4 vCPUs (AMD EPYC).", "r²SCAN single point, 60 runs (spin-polarised): from 45 s (56 atoms, 16 k-points) to 3.5 min (56 atoms, 24 k-points) on 16 vCPUs, summing to 91 min.", "phono3py and FourPhonon, phonon Boltzmann transport with three-phonon scattering and randomly sampled four-phonon processes, after a fit of force constants to given forces (14 atoms, 729 three-phonon q-points): 1.7 min on 16 vCPUs (AMD EPYC).", "Together these used 25 vCPU-hours."]}}